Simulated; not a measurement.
{"material": "amorphous SiO₂/largely crystalline HfO₂ with an oxide layer of 75% Te and 25% Sr", "family": "dipole layers between amorphous silica and largely crystalline hafnia", "design": {"dopant": "Sr", "codopant": "Te", "share": 75}, "added_cations_1e14_per_cm2": {"Sr": 1.81, "Te": 5.44}, "method": "Learned potentials made this structure. NEP89 quenched the two films, and PET-MAD relaxed them, and then, with every mass set to 25 u, melted the middle of the stack at 5000 K, held it at 3200 K for 4.5 ps, cooled it to 1400 K in 9 ps and then to 100 K, and relaxed it. r²SCAN at 500 eV (PAW, Γ point, dipole correction) then relaxed it for up to 12 steps, towards 0.12 eV/Å. Atoms tagged 0 stayed where the potentials put them, and those tagged 2 moved as one body. The undoped stacks' and crystalline oxides' values were calculated beforehand in the DFT code, with the same PAW files. A threshold shift is the vacuum step of a blank, which is the same stack with a layer of HfO₂, less this stack's.", "check_against_measurements": "This method missed its check: for six elements, differences between mean shifts were 0.32 V off, where 0.25 was allowed and predicting no change gives 0.44. That supports a large change's direction, and not its size. The other quantities are unchecked. Measured with Sr alone, in other stacks: the most negative of five caps of unknown dose (Kirsch et al., Applied Physics Letters, 2008), whose shifts were 0.25 to 0.6 V in size (Sivasubramani et al., VLSI Symposium 2007). No measured shift was compared for Te.", "limits": "There is no silicon channel, gate metal or fixed charge, and the layer was put at the interface by hand. The potentials have no explicit long-range electrostatics. PET-MAD's energies favour large dipoles more than r²SCAN's do, so it probably exaggerates differences between layers. The slab's free faces can set its gap. The melt's height is fixed by an assumed volume for each oxide, which the added thickness mostly repeats.", "note": "This is one small glass. Its step scatters from glass to glass by 0.6 to 1.2 V, depending on the layer, so only the mean of many is a prediction. A state's shares are as the DFT code divides it among the atoms, and another division would give other shares.", "zero_of_the_shifts": "The blank only adds HfO₂ to HfO₂, which should shift nothing, yet its vacuum step lies 0.26 ± 0.05 V from that of the stack with no layer, for an unknown cause. So the zero of these shifts is unsure by about that much, and those from the blank were mostly more negative than the measured ones.", "threshold_shift_of_all_cells_V": {"mean": -0.873, "standard_error": 0.079, "cells": 127, "mean_from_the_stack_with_no_layer": -0.61}, "r2SCAN": {"vacuum_step_hafnia_less_silica_eV": 0.142, "slab_gap_eV": 3.441, "highest_filled_state_shares": {"Si": 0.01, "O": 0.76, "Hf": 0.01, "Sr": 0.0, "Te": 0.21}, "lowest_empty_state_shares": {"Si": 0.01, "O": 0.45, "Hf": 0.02, "Sr": 0.0, "Te": 0.51}, "threshold_shift_V": -1.383, "largest_force_left_eV_per_angstrom": 0.054, "dopants": {"Sr": {"effective_coordination_number": 5.72, "oxygen_bond_angstrom": 2.55, "share_of_its_oxygens_on_Si": 0.5, "share_of_its_oxygens_on_Hf": 0.3}, "Te": {"effective_coordination_number": 3.54, "oxygen_bond_angstrom": 1.952, "share_of_its_oxygens_on_Si": 0.28, "share_of_its_oxygens_on_Hf": 0.39}}, "Si_O_Si_bridges": 46, "oxygens_on_one_Si": 5, "O_O_bonds": 0}, "structure_from_the_learned_potentials": {"cell_angstrom": [10.5, 10.5, 30.0], "elements": "Si Si O O O O Si Si O Si Si Si O O Si O O O O O Si Si Si O Si Si O O Si Si O Si O O O O O Si Si O O O O O O O O O O O Si O Si O O O Si O O O Si O O O O O O O O Si Si O O O O O Hf Hf Hf O O O Hf O O O O O Hf O Hf O Hf O O O O Hf O O Hf O Hf Hf Hf O O Hf Hf O Hf O O O O O Hf O O O O O Hf Hf Hf O Hf O Hf O O O O O O Hf O O O O O Hf O Hf O O Sr O Te O O O Te Te Sr O O Te O O Te O O Te O O", "tags": "1110111010001000001010101001111100010000111001100100101001011110011001011121111112121222212121211222122211121122221211122121211222111122222211211111111111111111111111", "positions_angstrom": [[1.318, 0.082, 12.106], [8.08, 1.064, 9.253], [1.76, 5.669, 9.673], [2.651, 1.291, 7.302], [7.764, 9.491, 17.211], [10.09, 2.362, 16.089], [3.523, 8.716, 12.722], [8.625, 1.405, 6.192], [5.922, 7.126, 11.709], [2.862, 2.906, 7.232], [1.826, 6.92, 8.585], [10.411, 3.842, 6.143], [2.022, 4.96, 13.251], [6.499, 3.457, 7.466], [7.624, 4.631, 7.51], [4.256, 3.054, 6.311], [7.015, 5.874, 6.686], [8.949, 10.359, 5.77], [8.206, 6.481, 16.853], [7.37, 8.236, 5.644], [8.942, 0.001, 11.869], [3.783, 0.12, 7.339], [2.854, 4.468, 10.05], [3.461, 9.398, 6.308], [7.396, 7.876, 11.713], [7.291, 8.768, 8.85], [8.755, 1.414, 7.836], [8.789, 1.401, 12.689], [9.106, 2.995, 12.853], [7.609, 3.919, 10.339], [0.095, 3.576, 13.098], [3.376, 5.717, 13.663], [2.096, 7.242, 5.439], [6.136, 8.044, 7.96], [7.091, 1.838, 5.706], [2.434, 2.791, 14.324], [9.135, 4.276, 7.055], [0.604, 6.722, 5.926], [6.324, 7.329, 6.497], [3.176, 3.6, 8.691], [1.262, 1.598, 12.464], [3.052, 7.242, 13.181], [7.369, 2.388, 9.865], [7.843, 4.937, 9.073], [9.776, 2.42, 5.56], [7.732, 7.92, 10.129], [1.681, 8.28, 9.431], [1.421, 3.504, 6.726], [3.222, 7.095, 7.762], [8.808, 3.854, 11.461], [3.409, 7.758, 6.284], [8.639, 8.682, 7.891], [5.31, 5.612, 11.531], [4.869, 7.239, 5.775], [3.724, 8.745, 11.108], [10.0, 7.893, 5.661], [8.78, 8.806, 6.243], [1.867, 0.014, 10.584], [7.026, 10.352, 9.098], [6.401, 4.493, 11.195], [1.744, 3.152, 12.892], [4.716, 5.186, 12.963], [2.31, 3.556, 11.274], [5.224, 0.85, 7.115], [3.758, 9.966, 8.8], [8.208, 3.336, 14.189], [4.147, 5.407, 10.422], [0.204, 5.249, 5.306], [0.657, 6.54, 7.544], [2.789, 9.378, 9.937], [5.748, 2.313, 6.594], [9.135, 0.479, 10.326], [6.237, 7.831, 19.056], [6.22, 2.621, 20.974], [7.924, 2.586, 24.689], [8.646, 4.376, 19.014], [7.484, 9.684, 19.295], [4.809, 4.345, 20.494], [4.84, 7.854, 20.495], [3.459, 7.775, 18.927], [1.135, 0.883, 19.236], [2.674, 6.09, 24.682], [10.078, 7.865, 20.594], [10.366, 2.588, 24.632], [5.781, 7.338, 15.374], [7.926, 6.084, 24.684], [2.667, 9.589, 24.686], [10.319, 7.841, 22.675], [9.07, 7.837, 24.262], [8.756, 7.837, 18.919], [6.483, 9.585, 23.161], [2.241, 6.213, 17.232], [9.071, 0.834, 24.264], [2.412, 2.399, 17.143], [7.597, 4.332, 22.872], [3.724, 9.781, 20.371], [8.938, 9.597, 20.746], [3.818, 0.837, 24.262], [5.07, 0.836, 22.677], [7.599, 0.833, 22.876], [2.087, 2.756, 19.166], [5.07, 7.835, 22.675], [3.818, 7.838, 24.259], [3.82, 4.338, 24.263], [10.096, 0.88, 20.553], [6.213, 9.573, 21.027], [0.933, 6.084, 21.011], [1.234, 6.09, 23.156], [7.521, 2.636, 19.21], [6.219, 6.083, 20.989], [6.484, 6.084, 23.16], [7.598, 7.837, 22.874], [5.07, 4.336, 22.679], [10.321, 0.837, 22.676], [2.314, 10.152, 17.336], [10.366, 6.089, 24.629], [2.205, 6.104, 19.348], [10.364, 9.826, 12.264], [0.963, 2.705, 20.995], [2.348, 7.841, 22.867], [2.349, 0.84, 22.87], [0.893, 7.838, 19.061], [6.483, 2.583, 23.162], [7.469, 6.06, 19.325], [1.231, 9.59, 23.156], [8.935, 2.611, 20.771], [4.984, 0.849, 20.606], [10.362, 9.59, 24.631], [1.234, 2.589, 23.158], [2.672, 2.589, 24.687], [6.157, 4.418, 19.029], [3.371, 4.42, 19.036], [3.7, 2.365, 20.352], [6.174, 0.814, 19.02], [5.108, 9.585, 24.629], [9.071, 4.334, 24.259], [5.114, 2.585, 24.635], [5.116, 6.089, 24.635], [7.919, 9.586, 24.694], [2.348, 4.339, 22.872], [0.847, 4.389, 18.958], [10.03, 4.357, 20.548], [10.32, 4.335, 22.673], [2.105, 9.478, 19.166], [8.381, 6.927, 12.551], [4.109, 0.517, 15.483], [1.096, 4.363, 15.862], [0.964, 9.536, 21.017], [4.07, 6.614, 16.756], [3.622, 8.366, 16.021], [3.57, 5.522, 15.241], [7.695, 9.466, 12.137], [5.262, 9.232, 15.373], [9.106, 8.213, 16.903], [0.104, 6.016, 12.218], [9.886, 5.882, 14.618], [4.873, 9.19, 13.477], [8.068, 6.343, 14.722], [2.3, 9.717, 13.078], [8.481, 8.212, 14.968], [8.352, 1.941, 15.69], [8.71, 0.89, 19.006], [8.894, 6.142, 20.785], [2.3, 0.948, 15.876], [3.71, 6.127, 20.805], [7.437, 2.75, 17.082]]}, "structure_after_r2SCAN": {"cell_angstrom": [10.5, 10.5, 30.0], "elements": "Si Si O O O O Si Si O Si Si Si O O Si O O O O O Si Si Si O Si Si O O Si Si O Si O O O O O Si Si O O O O O O O O O O O Si O Si O O O Si O O O Si O O O O O O O O Si Si O O O O O Hf Hf Hf O O O Hf O O O O O Hf O Hf O Hf O O O O Hf O O Hf O Hf Hf Hf O O Hf Hf O Hf O O O O O Hf O O O O O Hf Hf Hf O Hf O Hf O O O O O O Hf O O O O O Hf O Hf O O Sr O Te O O O Te Te Sr O O Te O O Te O O Te O O", "tags": "1110111010001000001010101001111100010000111001100100101001011110011001011121111112121222212121211222122211121122221211122121211222111122222211211111111111111111111111", "positions_angstrom": [[1.374, 0.225, 12.123], [8.068, 1.08, 9.261], [1.814, 5.695, 9.673], [2.651, 1.291, 7.302], [8.071, 10.217, 16.987], [10.332, 2.941, 16.001], [3.598, 8.886, 12.675], [8.625, 1.405, 6.192], [5.945, 7.209, 11.683], [2.862, 2.906, 7.232], [1.826, 6.92, 8.585], [10.411, 3.842, 6.143], [2.098, 5.182, 13.29], [6.499, 3.457, 7.466], [7.624, 4.631, 7.51], [4.256, 3.054, 6.311], [7.015, 5.874, 6.686], [8.949, 10.359, 5.77], [8.391, 7.166, 16.881], [7.37, 8.236, 5.644], [8.98, 0.123, 11.893], [3.783, 0.12, 7.339], [2.936, 4.524, 10.041], [3.461, 9.398, 6.308], [7.414, 7.976, 11.726], [7.291, 8.768, 8.85], [8.755, 1.414, 7.836], [8.861, 1.54, 12.695], [9.201, 3.14, 12.792], [7.624, 3.932, 10.339], [0.195, 3.753, 12.981], [3.49, 5.892, 13.681], [2.096, 7.242, 5.439], [6.136, 8.044, 7.96], [7.091, 1.838, 5.706], [2.587, 3.068, 14.32], [9.135, 4.276, 7.055], [0.604, 6.722, 5.926], [6.324, 7.329, 6.497], [3.176, 3.6, 8.691], [1.404, 1.734, 12.531], [3.237, 7.429, 13.234], [7.342, 2.406, 9.856], [7.843, 4.937, 9.073], [9.776, 2.42, 5.56], [7.764, 7.958, 10.14], [1.647, 8.318, 9.379], [1.421, 3.504, 6.726], [3.222, 7.095, 7.762], [8.885, 3.898, 11.362], [3.409, 7.758, 6.284], [8.639, 8.682, 7.891], [5.367, 5.681, 11.504], [4.869, 7.239, 5.775], [3.674, 8.765, 11.059], [10.0, 7.893, 5.661], [8.78, 8.806, 6.243], [1.854, 0.095, 10.568], [7.026, 10.352, 9.098], [6.458, 4.546, 11.223], [1.832, 3.335, 12.899], [4.744, 5.257, 12.918], [2.45, 3.677, 11.32], [5.224, 0.85, 7.115], [3.758, 9.966, 8.8], [8.334, 3.611, 14.087], [4.248, 5.458, 10.341], [0.204, 5.249, 5.306], [0.657, 6.54, 7.544], [2.738, 9.423, 9.92], [5.748, 2.313, 6.594], [9.151, 0.551, 10.328], [6.6, 8.65, 18.908], [6.563, 3.428, 20.811], [8.268, 3.412, 24.52], [8.997, 5.174, 18.861], [7.819, 10.496, 19.114], [5.15, 5.149, 20.334], [5.202, 8.638, 20.352], [3.806, 8.56, 18.822], [1.452, 1.649, 19.005], [3.018, 6.916, 24.514], [10.437, 8.686, 20.42], [10.71, 3.414, 24.463], [5.876, 7.846, 15.176], [8.27, 6.91, 24.515], [3.012, 10.415, 24.517], [10.664, 8.667, 22.506], [9.415, 8.664, 24.092], [9.123, 8.663, 18.724], [6.828, 10.411, 22.992], [2.482, 6.974, 17.072], [9.416, 1.661, 24.095], [2.757, 3.135, 16.97], [7.941, 5.158, 22.703], [4.081, 10.55, 20.351], [9.28, 10.409, 20.549], [4.162, 1.663, 24.093], [5.414, 1.662, 22.508], [7.943, 1.659, 22.707], [2.451, 3.517, 19.006], [5.415, 8.661, 22.506], [4.162, 8.664, 24.09], [4.164, 5.164, 24.094], [10.442, 1.675, 20.363], [6.589, 10.401, 20.849], [1.278, 6.889, 20.826], [1.578, 6.916, 22.987], [7.855, 3.449, 19.075], [6.554, 6.897, 20.823], [6.828, 6.91, 22.992], [7.942, 8.663, 22.705], [5.414, 5.162, 22.51], [10.666, 1.663, 22.507], [3.271, 11.084, 17.45], [10.711, 6.916, 24.46], [2.551, 6.907, 19.197], [10.413, 9.984, 12.294], [1.318, 3.493, 20.808], [2.692, 8.667, 22.698], [2.693, 1.666, 22.701], [1.258, 8.68, 18.89], [6.827, 3.409, 22.993], [7.816, 6.862, 19.157], [1.576, 10.416, 22.987], [9.286, 3.404, 20.601], [5.336, 1.645, 20.448], [10.706, 10.416, 24.462], [1.579, 3.415, 22.989], [3.017, 3.415, 24.518], [6.5, 5.23, 18.873], [3.711, 5.213, 18.867], [4.051, 3.156, 20.186], [6.52, 1.624, 18.849], [5.453, 10.411, 24.46], [9.415, 5.16, 24.09], [5.459, 3.411, 24.466], [5.461, 6.915, 24.466], [8.264, 10.412, 24.525], [2.693, 5.165, 22.703], [1.187, 5.139, 18.764], [10.38, 5.158, 20.376], [10.665, 5.161, 22.504], [2.539, 10.28, 19.086], [8.38, 7.05, 12.607], [4.313, 1.066, 15.078], [1.251, 4.964, 15.988], [1.305, 10.373, 20.861], [4.315, 7.198, 16.556], [3.798, 8.958, 15.838], [3.793, 5.835, 15.258], [7.735, 9.573, 12.114], [5.394, 9.8, 15.106], [9.344, 8.882, 16.72], [0.152, 6.243, 12.335], [9.996, 6.251, 14.692], [4.958, 9.549, 13.243], [8.19, 6.737, 14.833], [2.341, 9.824, 13.054], [8.608, 8.605, 14.838], [8.588, 2.48, 15.752], [9.052, 1.703, 18.788], [9.251, 6.968, 20.6], [2.632, 1.553, 15.87], [4.048, 6.908, 20.659], [7.746, 3.604, 16.941]]}, "run_times": ["melt and quench of 2 cells with the learned potential PET-MAD, 64 runs (166 atoms): 2,461 to 4,590 s each on 4 vCPUs (AMD EPYC, Intel Xeon).", "r²SCAN relaxation, 128 runs (166 atoms): 135 to 1,340 s each on 16 vCPUs (AMD EPYC, Intel Xeon).", "HSE06 single point, 3 runs (166 atoms): 553 to 999 s each on 16 vCPUs (AMD EPYC, Intel Xeon)."]}